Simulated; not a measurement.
{"formula": "Ca5Au2Sb", "space_group": "I4/mcm", "property": "electric field gradients and quadrupole couplings", "method": {"name": "r²SCAN", "program": "dft", "known_error": "These runs use the DFT code's usual PAW data, as the ground state did."}, "notes": ["The gradients are for atoms at rest. Vzz is the tensor's principal value of largest size. A coupling is the size of eQVzz/h, for the isotope's tabulated quadrupole moment Q (Stone, IAEA, INDC(NDS)-0833, 2021). A site's number counts its element's sites in the structure's order.", "Spin–orbit coupling is left out, which can move the gradients at and beside Au and Sb. In our tests it moved some heavy elements' by next to nothing, and Bi's in Bi₂Se₃ by over half.", "The gradients are those of the magnetic state, whose order, uneven filling of the orbitals or slight distortion can give a site a gradient or an asymmetry that the structure's symmetry forbids. Where it makes a site's atoms differ, the largest is given. An NQR line leaves out the hyperfine field of that order, which would split it."], "caution": "Some of these results are doubtful; see the notes after them.", "structure": {"cell": {"a": 7.95, "c": 14.613}, "sites": [["Ca", "4c", 0, 0, 0], ["Ca", "16l", 0.1692, 0.6692, 0.1392], ["Au", "8h", 0.373, 0.873, 0], ["Sb", "4a", 0, 0, 0.25]], "relaxed_in": "r²SCAN", "starting_structure": "a calculated one, made by putting other elements into a structure from the Materials Project or the Crystallography Open Database and relaxing it with the learned potential PET-OMat"}, "values": {"sites": {"Ca1": {"Vzz_1e21_V_per_m2": 2.62, "asymmetry": 0.0, "isotope": "43Ca", "quadrupole_coupling_size_MHz": 2.58, "highest_NQR_line_MHz": 0.553}, "Ca2": {"Vzz_1e21_V_per_m2": 0.95, "asymmetry": 0.68, "isotope": "43Ca", "quadrupole_coupling_size_MHz": 0.935, "highest_NQR_line_MHz": 0.191}, "Au": {"Vzz_1e21_V_per_m2": -10.3, "asymmetry": 0.01, "Vzz_axis": "at right angles to c (towards a neighbouring Au)", "isotope": "197Au", "quadrupole_coupling_size_MHz": 136, "highest_NQR_line_MHz": 68.0}, "Sb": {"Vzz_1e21_V_per_m2": 0.72, "asymmetry": 0.0, "isotope": "121Sb", "quadrupole_coupling_size_MHz": 9.44, "highest_NQR_line_MHz": 2.83}}}, "ground_state": {"method": "r²SCAN", "program": "dft", "energy_above_hull_meV_per_atom": 27, "magnetic_order": "ferromagnetic"}, "notes_on_the_results": {"notes": ["Among the atoms of Au, Vzz lies along 2 different directions.", "By Löwdin's projections in the DFT code, Au's d orbitals hold 9.68 electrons, and dxy + dx²−y² − (dxz + dyz)/2 − dz² is 0.00, with z along the axis of Vzz. These counts move charge from anions to cations, so they compare only between sites with like neighbours, and to about 0.03 electron. A positive imbalance makes Vzz more positive, but uneven p orbitals, which aren't counted, often outweigh it.", "The gradient at Au is less sure than the known error says. Those of linear gold(I) were 11 to 38% too small, and those of square-planar gold(III) up to 1.9 mm/s off, most of all where the measured one is near zero.", "At Ca1, Ca2 and Sb, a coarser mesh of k-points may change the gradient by up to a quarter, or by 0.04 × 10²¹ V/m² where it is small.", "The remaining notes are on the crystal's structure and ground state.", "DFT often gives a metal weak moments that the real one lacks, so this one's may not be real."]}, "run_times": {"this_property": ["r²SCAN single point with electric field gradients (16 atoms, 432 k-points, spin-polarised): 78 s on 16 vCPUs (Intel Xeon).", "r²SCAN single point with electric field gradients on a coarser k-mesh as a check (16 atoms, 200 k-points, spin-polarised): 5.3 min on 4 vCPUs (Intel Xeon).", "r²SCAN single point (16 atoms, 200 k-points, spin-polarised): 57 s on 16 vCPUs (AMD EPYC).", "Together these used 57 vCPU-minutes."]}}